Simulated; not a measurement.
{"formula": "Li3Cr2HfS6", "space_group": "C2/m", "property": "plasma frequency and Fermi velocity", "method": {"name": "r²SCAN", "program": "The DFT code and BoltzTraP2 26.3.1", "known_error": "In our tests on 28 metals, its plasma frequencies missed the measured ones by 13% in the median and were mostly too high, most of all in the magnets Fe and FeSn, at 1.7 and 2.6 times the measured."}, "notes": ["BoltzTraP2 interpolated the bands from 424 irreducible k-points. The sums over the Fermi surface are at 300 K, without spin–orbit coupling. The plasma frequency is Drude's, unscreened. All electrons are taken to have one mean free path λ, which isn't calculated. Correlations that make electrons heavier are left out.", "These are the figures of the magnetic order that is given, and can change much with that order.", "The remaining notes are on the crystal's structure and ground state.", "Without a U, r²SCAN can turn an insulating sulfide or selenide with moments into a metal, as r²SCAN did GaV₄S₈ in our tests, though most such metals had no gap in HSE06 either.", "r²SCAN can give a metal moments that are too large, or that the real one lacks, and can choose the wrong order.", "r²SCAN puts the magnetic metals Cr, Fe and Co too low in energy beside many of their compounds, so this crystal's energy above the hull may be too high."], "values": {"plasma_frequency_eV": 1.16, "rms_fermi_velocity_1e5_m_per_s": 1.38, "resistivity_times_mean_free_path_1e-16_ohm_m2": 54.7, "lowest_plasma_frequency_eV": 0.7, "highest_plasma_frequency_eV": 1.36, "resistivity_times_mean_free_path_along_best_axis_1e-16_ohm_m2": 42.2, "resistivity_times_mean_free_path_along_worst_axis_1e-16_ohm_m2": 125}, "structure": {"cell": {"a": 6.166, "b": 10.801, "c": 6.38, "beta": 108.37}, "sites": [["Li", "2a", 0, 0, 0], ["Li", "4g", 0, 0.3328, 0], ["Cr", "4h", 0, 0.1676, 0.5], ["Hf", "2d", 0, 0.5, 0.5], ["S", "4i", 0.2405, 0, 0.7354], ["S", "8j", 0.2477, 0.1684, 0.267]], "relaxed_in": "r²SCAN", "starting_structure": "a calculated one from the Alexandria database"}, "ground_state": {"method": "r²SCAN", "program": "dft", "energy_above_hull_meV_per_atom": 33, "magnetic_order": "antiferromagnetic"}, "notes_on_the_results": {"notes": ["The plasma frequency is 1.36 eV along b, 1.29 at 15° from [101] and 0.70 at 13° from [10−1], with a root mean square of 1.16. On their own k-mesh, these sums have 0.45 states per eV and atom at the Fermi level.", "The resistivity times λ is 42.2 × 10⁻¹⁶ Ω m² at 15° from [101], 43.2 along b and 125 at 13° from [10−1], with a harmonic mean of 54.7.", "The remaining notes are on the crystal's structure and ground state.", "The ground state's Fermi level lies about 0.2 eV above a gap of about 1.5 eV, with 2 electrons between them for every 24 atoms."]}, "run_times": {"this_property": ["r²SCAN single point with band energies, 5 runs (24 atoms, 256 k-points, spin-polarised): from 56 s to 3.2 min (both of those: bands at 320 k-points) on 16 vCPUs, summing to 8.4 min.", "BoltzTraP2, band interpolation and Boltzmann transport, 3 runs (24 atoms, 8 bands): from 2 s (72 irreducible k-points) to 4 s (424 irreducible k-points) on 4 vCPUs (AMD EPYC), summing to 9 s.", "Together these used 2.2 vCPU-hours."]}}